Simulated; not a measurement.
{"formula": "Sc3HfZr4N8", "space_group": "R-3m", "property": "orbital make-up of the electronic states", "method": {"name": "r²SCAN, with Löwdin's projections of the states", "program": "our DFT code", "known_error": "In our tests on 61 crystals, our DFT code and VASP agreed within 0.05 eV on a centre and 1 point on a share nine times in ten, but another choice of orbitals often changes a share by 10 to 60% of itself, and typically moves a centre by 0.1 eV, or by 0.3 for an early metal's d and 0.7 for a metal's p."}, "notes": ["Our DFT code projects the states on free atoms' orbitals, made orthogonal by Löwdin's method, and our own script averages over energy, so counts and shares are approximate.", "A shell's centre is the mean energy of the middle 80% of its filled states, over all its element's atoms, and its marks are the means around their 10% and 90% points. Its count includes its share of the bonds, so a formally empty shell has one too.", "What a shell has below the lowest energy that is counted, as in the 2s bands of N, O and F, is left out, so its count can be short.", "Energies are from the Fermi level, and states are counted down to −12 eV. A shell may have gaps between its marks, so its centre is a mean and needn't be a level. Weight in a distant band can pull a mark far out, and the centre too.", "Densities of states are of both spins, and are converged to about 5%, except beside narrow peaks and in dips. Those at the Fermi level are averaged over about 0.1 eV, so beside a steep edge they take in its tail.", "The rest of the states lies in shells that aren't named, such as most elements' outer s, or in no orbital, as between the atoms. Most metals' empty p shells aren't projected on, so their neighbours' counts and shares take in part of that weight.", "The d shell of Sc is wide enough to take in part of the neighbours' states, so its weight in the filled states and at the Fermi level can be too high.", "These states are calculated without spin–orbit coupling, which would split Hf 5d."], "structure": {"cell": {"a": 6.42, "c": 15.769}, "sites": [["Sc", "9d", 0.5, 0, 0.5], ["Hf", "3b", 0, 0, 0.5], ["Zr", "3a", 0, 0, 0], ["Zr", "9e", 0.5, 0, 0], ["N", "6c", 0, 0, 0.2498], ["N", "18h", 0.1655, 0.8345, 0.5818]], "relaxed_in": "r²SCAN", "starting_structure": "a calculated one from the Alexandria database"}, "values": {"filled_shells": {"Sc 3d": {"electrons_per_atom": 1.5, "centre_eV": -4.1, "lower_mark_eV": -6.2, "upper_mark_eV": -0.7}, "Hf 5d": {"electrons_per_atom": 2.3, "centre_eV": -4.7, "lower_mark_eV": -6.6, "upper_mark_eV": -0.9}, "Zr 4d": {"electrons_per_atom": 2.4, "centre_eV": -4.32, "lower_mark_eV": -6.5, "upper_mark_eV": -0.5}, "N 2p": {"electrons_per_atom": 4.2, "centre_eV": -4.93, "lower_mark_eV": -6.5, "upper_mark_eV": -3.5}}, "states_at_the_fermi_level_per_eV_per_atom": 0.24, "mean_states_per_eV_per_atom_in_ranges_from_the_fermi_level": {"−1.5 to 0 eV": 0.17, "−0.3 to 0 eV": 0.24, "0 to 0.3 eV": 0.25, "0 to 1.5 eV": 0.33}, "shares_at_the_fermi_level_percent": {"Zr 4d": 52, "Sc 3d": 20, "N 2p": 18, "Hf 5d": 8, "the rest": 3}, "states_at_the_fermi_level_per_eV_per_atom_of_its_element": {"Sc 3d": 0.25, "Hf 5d": 0.29, "Zr 4d": 0.49, "N 2p": 0.085}}, "ground_state": {"method": "r²SCAN", "program": "our DFT code", "energy_above_hull_meV_per_atom": 10, "magnetic_order": "none"}, "notes_on_the_results": {"notes": ["Within 1.5 eV of the Fermi level the density of states, per eV and atom and averaged over about 0.1 eV, is highest (0.40) at +1.20 eV. Within 1.5 eV of the Fermi level it is lowest (0.095) at the lower end of that range."]}, "run_times": {"this_property": ["Our DFT code, r²SCAN single point with density of states (16 atoms, 7×7×7 k-mesh, 13×13×13 k-mesh for the density of states): 27 s on 16 vCPUs (AMD EPYC)."]}}